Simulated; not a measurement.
{"formula": "Tl2Pb7", "space_group": "P-31m", "property": "orbital make-up of the electronic states", "method": {"name": "r²SCAN, with Löwdin's projections of the states", "program": "our DFT code", "known_error": "In our tests on 61 crystals, our DFT code and VASP agreed within 0.05 eV on a centre and 1 point on a share nine times in ten, but another choice of orbitals often changes a share by 10 to 60% of itself, and typically moves a centre by 0.1 eV, or by 0.3 for an early metal's d and 0.7 for a metal's p."}, "notes": ["Our DFT code projects the states on free atoms' orbitals, made orthogonal by Löwdin's method, and our own script averages over energy, so counts and shares are approximate.", "A shell's centre is the mean energy of the middle 80% of its filled states, over all its element's atoms, and its marks are the means around their 10% and 90% points. Its count includes its share of the bonds, so a formally empty shell has one too.", "Energies are from the Fermi level, and states are counted down to −17 eV. A shell may have gaps between its marks, so its centre is a mean and needn't be a level. Weight in a distant band can pull a mark far out, and the centre too.", "Densities of states are of both spins, and are converged to about 5%, except beside narrow peaks and in dips. Those at the Fermi level are averaged over about 0.1 eV, so beside a steep edge they take in its tail.", "The rest of the states lies in shells that aren't named, such as most elements' outer s, or in no orbital, as between the atoms.", "These states are calculated without spin–orbit coupling, which would split Pb 6p and Tl 6p."], "structure": {"cell": {"a": 6.111, "c": 8.615}, "sites": [["Tl", "2c", "1/3", "2/3", 0], ["Pb", "1a", 0, 0, 0], ["Pb", "6k", 0.3299, 0, 0.335]], "relaxed_in": "r²SCAN", "starting_structure": "a calculated one from the Alexandria database"}, "values": {"filled_shells": {"Tl 6s": {"electrons_per_atom": 1.7, "centre_eV": -5.65, "lower_mark_eV": -8.2, "upper_mark_eV": -1.8}, "Tl 6p": {"electrons_per_atom": 1.5, "centre_eV": -3.63, "lower_mark_eV": -9.8, "upper_mark_eV": -0.5}, "Pb 6s": {"electrons_per_atom": 1.8, "centre_eV": -8.2, "lower_mark_eV": -10.6, "upper_mark_eV": -3.7}, "Pb 6p": {"electrons_per_atom": 2.1, "centre_eV": -2.68, "lower_mark_eV": -8.7, "upper_mark_eV": -0.5}}, "states_at_the_fermi_level_per_eV_per_atom": 0.45, "mean_states_per_eV_per_atom_in_ranges_from_the_fermi_level": {"−1.5 to 0 eV": 0.48, "−0.3 to 0 eV": 0.49, "0 to 0.3 eV": 0.48, "0 to 1.5 eV": 0.53}, "shares_at_the_fermi_level_percent": {"Pb 6p": 70, "Tl 6p": 14, "Pb 6s": 9, "Tl 6s": 4, "the rest": 2}, "states_at_the_fermi_level_per_eV_per_atom_of_its_element": {"Tl 6s": 0.087, "Tl 6p": 0.29, "Pb 6s": 0.05, "Pb 6p": 0.41}}, "ground_state": {"method": "r²SCAN", "program": "our DFT code", "energy_above_hull_meV_per_atom": 5, "magnetic_order": "none"}, "notes_on_the_results": {"notes": ["Within 1.5 eV of the Fermi level the density of states, per eV and atom and averaged over about 0.1 eV, is highest (0.62) at +1.35 eV. Within 1.5 eV of the Fermi level it is lowest (0.44) at −0.90 eV."]}, "run_times": {"this_property": ["Our DFT code, r²SCAN single point with density of states (9 atoms, 196 k-points, 1,352-point k-mesh for the density of states): 28 s on 16 vCPUs (Intel Xeon)."]}}